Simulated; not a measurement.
{"formula": "CsAs4F13", "space_group": "I-4", "property": "Pockels effect", "method": {"name": "r²SCAN perturbation theory for χ⁽²⁾, the Raman tensors, the Born charges and the vibrations at Γ, in a clamped cell at 0 K and at low optical frequency", "program": "The DFT code, with our own scripts for combining those by Veithen, Gonze and Ghosez's formula", "known_error": "In our tests on ten bulk crystals with gaps over 1.5 eV in r²SCAN, a main entry was typically 16% from the measured one and 0.6 to 1.3 times it, but three or four times off against films of AlN and GaN, and other entries were rougher."}, "notes": ["r is in Voigt's notation, with x, y and z along a, b and c. Symmetry gives the entries that aren't listed, and all change sign in the inverted crystal.", "Each largest value is over all polarisations of the light and directions of the field. The field's sense, which isn't given, is the one that makes r positive, and its parts' signs follow that.", "A field E changes the refractive index n by −n³rE/2.", "The remaining notes are on the crystal's structure and ground state.", "The gap of a halide in r²SCAN is typically 25 to 35% too narrow, by our tests."], "structure": {"cell": {"a": 9.503, "c": 6.759}, "sites": [["Cs", "2a", 0, 0, 0], ["As", "8g", 0.0137, 0.3055, 0.4844], ["F", "2c", 0, 0.5, 0.25], ["F", "8g", 0.0764, 0.1658, 0.6367], ["F", "8g", 0.0835, 0.6463, 0.9237], ["F", "8g", 0.1141, 0.2409, 0.2885]], "relaxed_in": "r²SCAN", "starting_structure": "a measured one from the Crystallography Open Database"}, "values": {"largest_r_pm_per_V": 17.9, "largest_n3r_pm_per_V": 60.4, "largest_n3r_over_the_permittivity_along_the_field_pm_per_V": 4.71, "of_the_largest_r": {"light_polarised": "at θ = 90° from z and φ = 23° from x", "field": "along c", "electrons_part_pm_per_V": 0.5, "ions_part_pm_per_V": 17.4, "clamped_permittivity_along_the_field": 12.9, "vibrations_that_give_most": [{"frequency_cm-1": 52, "part_pm_per_V": 13.0, "kinetic_energy": "68% on F and 24% on As"}, {"frequency_cm-1": 61, "part_pm_per_V": 3.33, "kinetic_energy": "93% on F"}]}, "of_the_largest_n3r_over_the_permittivity": {"light_polarised": "at θ = 77° from z and φ = 23° from x", "field": "at θ = 29° from z and φ = −9° from x", "refractive_index": 1.502, "r_pm_per_V": 16.4, "electrons_part_pm_per_V": 0.52, "ions_part_pm_per_V": 15.9, "clamped_permittivity_along_the_field": 11.8, "vibrations_that_give_most": [{"frequency_cm-1": 52, "part_pm_per_V": 10.8, "kinetic_energy": "68% on F and 24% on As"}, {"frequency_cm-1": 61, "part_pm_per_V": 2.78, "kinetic_energy": "93% on F"}]}, "r_pm_per_V": {"r63": -12.8, "r13": -12.4, "r51": -7.03, "r41": -1.69}, "electrons_parts_pm_per_V": {"r63": -0.25, "r13": -0.46, "r51": -0.44, "r41": -0.25}, "ions_parts_pm_per_V": {"r63": -12.6, "r13": -12.0, "r51": -6.59, "r41": -1.44}, "refractive_indices_for_light_polarised": {"across c": 1.501, "along c": 1.52}}, "ground_state": {"method": "r²SCAN", "program": "dft", "energy_above_hull_meV_per_atom": 0, "magnetic_order": "none"}, "notes_on_the_results": {"notes": ["The electrons' response keeps r²SCAN's own gap, which is about 5.9 eV on its k-mesh, though a mesh can miss the band edges. The cell is clamped, as above its acoustic resonances, so the part that a piezoelectric strain adds is left out.", "An assumed error of 0.06 eV/Å² in the force constants could change the largest r by about 3.92 pm/V.", "The product n³r is largest for about the same light and field as r.", "An assumed error of 0.06 eV/Å² in the force constants could change the r in the largest n³r over the permittivity by about 3.47 pm/V."]}, "run_times": {"this_property": ["r²SCAN DFPT Raman tensors and χ⁽²⁾ with their ground state (18 atoms, 3×3×3 k-mesh, further k-points of its own for the field's response): 19 s on 16 vCPUs (AMD EPYC).", "r²SCAN DFPT Γ-point phonons, permittivity and Born charges with their ground state (18 atoms, 32 k-points, further k-points of its own for the field's response): 37 s on 16 vCPUs (AMD EPYC).", "Together these used 15 vCPU-minutes."]}}